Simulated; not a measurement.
{"formula": "VBO3", "space_group": "R-3c", "property": "formation and cohesive energy", "units": {"formation energy": "eV per atom", "cohesive energy": "eV per atom"}, "notes": ["The measured volume is a single paper's, mostly at room temperature, and other papers' can differ from it by 1 or 2%.", "These energies are for 0 K, without zero-point motion, and without spin–orbit coupling unless their method names it.", "The starting structure is a measured one from the Crystallography Open Database, with 10 atoms in the primitive cell.", "The ground states with a U are in r²SCAN+U (U = 1 eV on V) and PBE+U (U = 2.4 eV on V).", "Each ground state has the lowest of a few collinear magnetic orders, which needn't be the real crystal's.", "A method without structure_from relaxed the crystal itself. Its time sums all of its runs on this crystal, with any search of magnetic orders. A method with structure_from starts from that ground state, whose runs its time leaves out, and so does one with relaxed_again_from, which then relaxes the crystal by its own method. Runs on elements and free atoms, which many crystals share, are mostly left out too. Machines differ, so like runs' times can differ severalfold. K-points are counted before symmetry."], "notes_on_several_methods": [{"methods": ["LDA", "BLYP", "PBE", "PBEsol", "revPBE", "RPBE", "BEEF-vdW", "optB86b-vdW", "optB88-vdW", "PBE+D3", "rev-vdW-DF2", "revPBE+D3", "rVV10", "vdW-DF-cx", "vdW-DF2", "vdW-DF3-opt2"], "note": "The ground state's runs didn't search the filling of the open d or f shell, so a state of lower energy, perhaps with a gap, may have been missed."}], "calculated": {"the local density approximation": [{"method": "LDA", "program": "our DFT code", "notes": ["Its PAW files were made for PBE, and in tests two programs' LDA formation energies typically differed by 0.01 eV per atom, and by 0.02 in oxides."], "values": {"formation energy": -2.597}, "volume_above_measured_percent": -5.0, "magnetic_order": "ferromagnetic", "vCPU_hours": 1.1, "longest_run": "Our DFT code, LDA single point (20 atoms, 540 k-points, spin-polarised): 49 s on 16 vCPUs (Intel Xeon)"}], "GGAs": [{"method": "BLYP", "program": "our DFT code", "values": {"formation energy": -2.44}, "volume_above_measured_percent": 4.9, "magnetic_order": "ferromagnetic", "vCPU_hours": 1.1, "longest_run": "Our DFT code, BLYP single point (40 atoms, 400 k-points, spin-polarised): 53 s on 16 vCPUs (Intel Xeon)"}, {"method": "PBE", "program": "VASP 6.6.1", "values": {"formation energy": -2.301}, "volume_above_measured_percent": 1.8, "magnetic_order": "ferromagnetic"}, {"method": "PBE", "program": "our DFT code", "values": {"formation energy": -2.298}, "volume_above_measured_percent": 1.8, "magnetic_order": "ferromagnetic", "vCPU_hours": 0.96, "longest_run": "Our DFT code, PBE single point (40 atoms, 400 k-points, spin-polarised): 32 s on 16 vCPUs (AMD EPYC)"}, {"method": "PBEsol", "program": "our DFT code", "values": {"formation energy": -2.362}, "volume_above_measured_percent": -1.9, "magnetic_order": "ferromagnetic", "vCPU_hours": 0.77, "longest_run": "Our DFT code, PBEsol single point (40 atoms, 400 k-points, spin-polarised): 30 s on 16 vCPUs (AMD EPYC)"}, {"method": "PBEsol", "program": "VASP 6.6.1", "values": {"formation energy": -2.367}, "volume_above_measured_percent": -1.8, "magnetic_order": "ferromagnetic"}, {"method": "revPBE", "program": "our DFT code", "values": {"formation energy": -2.159}, "volume_above_measured_percent": 4.0, "magnetic_order": "ferromagnetic", "vCPU_hours": 1.1, "longest_run": "Our DFT code, revPBE single point (40 atoms, 400 k-points, spin-polarised): 46 s on 16 vCPUs (AMD EPYC)"}, {"method": "RPBE", "program": "our DFT code", "values": {"formation energy": -2.151}, "volume_above_measured_percent": 4.9, "magnetic_order": "ferromagnetic", "vCPU_hours": 1.0, "longest_run": "Our DFT code, RPBE single point (40 atoms, 400 k-points, spin-polarised): 64 s on 16 vCPUs (AMD EPYC)"}], "GGAs with dispersion forces": [{"method": "BEEF-vdW", "program": "VASP 6.6.1", "values": {"formation energy": -2.33}, "volume_above_measured_percent": 3.2, "magnetic_order": "ferromagnetic"}, {"method": "optB86b-vdW", "program": "VASP 6.6.1", "values": {"formation energy": -2.472}, "volume_above_measured_percent": -0.2, "magnetic_order": "ferromagnetic"}, {"method": "optB88-vdW", "program": "VASP 6.6.1", "values": {"formation energy": -2.566}, "volume_above_measured_percent": 0.7, "magnetic_order": "ferromagnetic"}, {"method": "PBE+D3", "program": "our DFT code", "values": {"formation energy": -2.311}, "volume_above_measured_percent": -0.1, "magnetic_order": "ferromagnetic", "vCPU_hours": 1.2, "longest_run": "Our DFT code, PBE+D3 single point (40 atoms, 400 k-points, spin-polarised): 55 s on 16 vCPUs (AMD EPYC)"}, {"method": "rev-vdW-DF2", "program": "VASP 6.6.1", "values": {"formation energy": -2.462}, "volume_above_measured_percent": -0.1, "magnetic_order": "ferromagnetic"}, {"method": "revPBE+D3", "program": "our DFT code", "values": {"formation energy": -2.193}, "volume_above_measured_percent": 0.1, "magnetic_order": "ferromagnetic", "vCPU_hours": 1.6, "longest_run": "Our DFT code, revPBE+D3 relaxation (10 atoms, 448 k-points, spin-polarised, 7 steps): 67 s on 16 vCPUs (Intel Xeon)"}, {"method": "rVV10", "program": "VASP 6.6.1", "values": {"formation energy": -2.495}, "volume_above_measured_percent": 2.5, "magnetic_order": "ferromagnetic"}, {"method": "vdW-DF-cx", "program": "VASP 6.6.1", "values": {"formation energy": -2.411}, "volume_above_measured_percent": -1.1, "magnetic_order": "ferromagnetic"}, {"method": "vdW-DF2", "program": "VASP 6.6.1", "values": {"formation energy": -2.626}, "volume_above_measured_percent": 6.5, "magnetic_order": "ferromagnetic"}, {"method": "vdW-DF3-opt2", "program": "VASP 6.6.1", "values": {"formation energy": -2.494}, "volume_above_measured_percent": -0.6, "magnetic_order": "ferromagnetic"}], "meta-GGAs": [{"method": "LAK", "program": "VASP 6.6.1", "values": {"formation energy": -2.693}, "volume_above_measured_percent": 2.5, "magnetic_order": "ferromagnetic", "notes_on_the_results": {"notes": ["Its formation energy is from bcc V (space group Im-3m, antiferromagnetic in LAK, unlike the real metal), α-rhombohedral B (space group R-3m) and O₂ molecules."]}}, {"method": "MS2", "program": "VASP 6.6.1", "values": {"formation energy": -2.544}, "volume_above_measured_percent": 0.3, "magnetic_order": "ferromagnetic"}, {"method": "revTPSS", "program": "VASP 6.6.1", "notes": ["In our tests this functional took one or more elements, which it isn't run on, to energies that seem too low by over 0.1 eV per atom. A compound could do the same."], "values": {"formation energy": -2.35}, "volume_above_measured_percent": 0.5, "magnetic_order": "ferromagnetic"}, {"method": "r²SCAN", "program": "our DFT code", "values": {"formation energy": -2.639, "cohesive energy": 6.52}, "volume_above_measured_percent": 0.1, "magnetic_order": "ferromagnetic", "vCPU_hours": 0.66, "longest_run": "Our DFT code, r²SCAN single point (40 atoms, 128 k-points, spin-polarised): 23 s on 16 vCPUs (AMD EPYC)"}, {"method": "r²SCAN", "program": "VASP 6.6.1", "values": {"formation energy": -2.648, "cohesive energy": 6.49}, "volume_above_measured_percent": 0.1, "magnetic_order": "ferromagnetic"}, {"method": "r²SCAN", "program": "ABINIT 10.8.3", "notes": ["With this program's PAW files, the formation energies of some oxides, nitrides and fluorides lay 0.04 to 0.07 eV per atom from another program's in tests."], "values": {"formation energy": -2.624}, "volume_above_measured_percent": 0.5, "magnetic_order": "ferromagnetic"}, {"method": "r²SCAN+D3", "program": "our DFT code", "values": {"formation energy": -2.646}, "volume_above_measured_percent": -0.8, "magnetic_order": "ferromagnetic", "vCPU_hours": 0.93, "longest_run": "Our DFT code, r²SCAN+D3 relaxation (20 atoms, 256 k-points, spin-polarised, 5 steps): 65 s on 16 vCPUs (Intel Xeon)"}, {"method": "r²SCAN+D4", "program": "our DFT code", "values": {"formation energy": -2.677}, "volume_above_measured_percent": -0.6, "magnetic_order": "ferromagnetic", "vCPU_hours": 0.73, "longest_run": "Our DFT code, r²SCAN+D4 single point (40 atoms, 64 k-points, spin-polarised, light settings): 31 s on 16 vCPUs (Intel Xeon)"}, {"method": "r²SCAN+rVV10", "program": "our DFT code", "values": {"formation energy": -2.687, "cohesive energy": 6.64}, "volume_above_measured_percent": -0.7, "magnetic_order": "ferromagnetic", "vCPU_hours": 0.81, "longest_run": "Our DFT code, r²SCAN+rVV10 single point (10 atoms, 8×8×8 k-mesh, spin-polarised): 28 s on 4 vCPUs (Intel Xeon)"}, {"method": "SCAN", "program": "VASP 6.6.1", "values": {"formation energy": -2.689}, "volume_above_measured_percent": -0.3, "magnetic_order": "ferromagnetic", "notes_on_the_results": {"notes": ["Its formation energy is from bcc V (space group Im-3m, ferromagnetic in SCAN, unlike the real metal), α-rhombohedral B (space group R-3m) and O₂ molecules."]}}], "functionals with a Hubbard U": [{"method": "PBE+U", "program": "our DFT code", "is_fitted_to_such_measurements": true, "notes": ["The reference energies of O₂, F₂, Cl₂ and each metal with a U, and most values of U, were fitted to measured formation enthalpies, which may have included this crystal's."], "values": {"formation energy": -2.634}, "volume_above_measured_percent": 3.6, "magnetic_order": "ferromagnetic", "vCPU_hours": 0.54, "longest_run": "Our DFT code, PBE+U single point (40 atoms, 128 k-points, spin-polarised): 32 s on 16 vCPUs (Intel Xeon)"}, {"method": "r²SCAN+U", "program": "our DFT code", "is_fitted_to_such_measurements": true, "notes": ["The reference energies of O₂, F₂, Cl₂ and each metal with a U, and most values of U, were fitted to measured formation enthalpies, which may have included this crystal's."], "values": {"formation energy": -2.639}, "volume_above_measured_percent": 0.6, "magnetic_order": "ferromagnetic", "vCPU_hours": 0.67, "longest_run": "Our DFT code, r²SCAN+U single point (20 atoms, 256 k-points, spin-polarised): 92 s on 4 vCPUs (Intel Xeon Platinum 8375C)"}], "hybrid functionals": [{"method": "HSE06", "program": "our DFT code", "values": {"formation energy": -2.679}, "volume_above_measured_percent": 0.0, "magnetic_order": "ferromagnetic", "vCPU_hours": 4.2, "longest_run": "Our DFT code, HSE06 single point (20 atoms, 54 k-points, spin-polarised): 5.2 min on 16 vCPUs (Intel Xeon)", "notes_on_the_results": {"notes": ["Its formation energy is from bcc V (space group Im-3m, ferromagnetic in the lowest state that our search found in HSE06, unlike the real metal; the moments lower it by about 35 meV per atom), α-rhombohedral B (space group R-3m) and O₂ molecules."]}}, {"method": "HSE06+D3", "program": "our DFT code", "values": {"formation energy": -2.658}, "volume_above_measured_percent": -1.9, "magnetic_order": "ferromagnetic", "vCPU_hours": 2.9, "longest_run": "Our DFT code, PBEsol+U search for the lowest filling of the orbitals (20 atoms, 18 k-points, spin-polarised, light settings): 2.0 min on 4 vCPUs (Intel Xeon)", "notes_on_the_results": {"notes": ["Its formation energy is from bcc V (space group Im-3m, ferromagnetic in the lowest state that our search found in HSE06+D3, unlike the real metal; the moments lower it by about 35 meV per atom), α-rhombohedral B (space group R-3m) and O₂ molecules."]}}, {"method": "HSEsol", "program": "our DFT code", "values": {"formation energy": -2.731}, "volume_above_measured_percent": -2.5, "magnetic_order": "ferromagnetic", "vCPU_hours": 9.4, "longest_run": "Our DFT code, HSEsol relaxation (20 atoms, 54 k-points, spin-polarised, 6 steps): 22 min on 16 vCPUs (Intel Xeon)", "notes_on_the_results": {"notes": ["Its formation energy is from bcc V (space group Im-3m, ferromagnetic in the lowest state that our search found in HSEsol, unlike the real metal), α-rhombohedral B (space group R-3m) and O₂ molecules."]}}, {"method": "r²SCAN0", "program": "our DFT code", "values": {"formation energy": -2.938}, "volume_above_measured_percent": -1.1, "magnetic_order": "ferromagnetic", "vCPU_hours": 3.1, "longest_run": "Our DFT code, r²SCAN0 relaxation (20 atoms, 54 k-points, spin-polarised, 6 steps): 2.4 min on 16 vCPUs (Intel Xeon)", "notes_on_the_results": {"notes": ["Its formation energy is from bcc V (space group Im-3m, ferromagnetic in the lowest state that our search found in r²SCAN0, unlike the real metal), α-rhombohedral B (space group R-3m) and O₂ molecules."]}}]}, "without_a_value": [{"methods": ["AM05 in VASP"], "why": "It ran, and gave no value of this that we count. Its report says: Elemental O couldn't be calculated in AM05, so there is no formation energy."}, {"methods": ["r²SCAN-L in VASP"], "why": "Our set-up doesn't run it."}, {"methods": ["OFR2 in VASP"], "why": "Our set-up doesn't run it."}]}